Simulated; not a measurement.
{"material": "Mo₃Os on F-terminated diamond(110)", "family": "contacts to diamond", "design": {"semiconductor": "diamond", "face": "(110)", "contact": "Mo3Os", "termination": "F"}, "name": "Mo₃Os on F-terminated diamond(110)", "semiconductor": "diamond", "semiconductor_face": "(110)", "contact": "Mo3Os", "contact_structure": "relaxed from COD 1538575", "contact_space_group": "Pm-3n", "spin": "none, so any magnetic order is left out", "terminating_element": "F", "segregated_element": null, "method": "Periodic cells of alternating semiconductor and contact, each with two interfaces and its own orientation of the contact, which takes the strain. The learned potential PET-MAD chose each cell's endings and arrangement. Our DFT code then relaxed all but the semiconductor's middle in r²SCAN (PAW, 480 eV). That build's own runs of the bulk crystals set its energies and levels against tables of the crystals' lattices, energies of formation and HSE06 band edges. Those tables and the comparison with measurements were made beforehand, with older builds of our DFT code. A barrier joins r²SCAN's Fermi level to the bulk's HSE06 band edges through the electrostatic potential in that middle, with spin–orbit coupling in the valence edge. It and the interface energy are means of the cell's two interfaces. The interface energy is against the bulk semiconductor and the strained contact, whose strain energy is the learned potential's, at the chemical potentials given, which are in the middle of any range that is left free, and against the pure element for any added atoms. That with no reservoir has each cell at the potentials that favour it least, of those that the two crystals allow. A relaxation has settled once its forces are under 0.12 eV/Å and the next step promises under 0.03 eV, or once they are under 0.35 eV/Å and two steps have gained under 0.03 eV.", "check_against_measurements": {"summary": "This method failed its comparison with measurements on such contacts. Against published hole barriers of 38 contacts on bare or terminated diamond, it was 0.62 eV off (root mean square), and 0.31 eV too high on average. The difference between two contacts or terminations was 0.66 eV off, which ties with the 0.67 eV of predicting none. Compounds and interface energies are unchecked. That comparison came before terminated faces were made to keep their order, and a rerun of most of those cases was no better. The calculated gap is 5.30 eV, against a measured 5.47 (as quoted by Baumann and Nemanich, Journal of Applied Physics 83, 2072, 1998). So these values are this method's, and aren't known to be a real contact's.", "properties": {}}, "notes": ["with one cell, the barrier is that of the arrangement found, and another search could give a different one", "the interface energy includes the added atoms' binding, against their own gas or crystal, so it can be negative", "every interface is clean and at 0 K; the search lets the outer 3 to 4 Å of each crystal mix, which for a reactive metal can take up most or all of the contact, as that may be only 11 Å thick", "the search is short and can miss the lowest arrangement, and the barriers have no image lowering or band bending", "the k-mesh is shifted to leave out the zone's centre, so states at a band's very edge aren't sampled; a negative barrier means that the Fermi level lies in the band, and its size is rough", "VASP supplied the band edges' small steps from the k-mesh to the true extrema, and the spin–orbit shift", "each face has one terminating atom for each of its outer atoms, and the search favoured arrangements that keep that layer on it under the contact"], "electron_barrier_eV": 0.41, "hole_barrier_eV": 4.89, "hse06_band_gap_eV": 5.3, "interface_energy_J_per_m2": -1.42, "interface_energy_with_no_reservoir_J_per_m2": -1.42, "values_are": "means over the cells", "cells_without_a_result": 0, "barrier_standard_error_eV": 0.23, "barrier_standard_error_is": "from the 0.23 eV by which such a contact's cells usually scatter", "chemical_potentials_against_the_elements_eV": {"C": 0.0, "Mo": 0.01, "Os": 0.01}, "cells": [{"contact_face": "(110)", "contact_strains_percent": [1.3, 1.3], "area_angstrom2": 35.9, "formula": "C96F16Mo24Os6", "electron_barrier_eV": 0.41, "hole_barrier_eV": 4.89, "interface_energy_J_per_m2": -1.42, "k_mesh": [6, 4, 1], "largest_force_eV_per_angstrom": 0.12, "relaxation_settled": true, "thickest_mixed_layer_angstrom": 0.0, "contact_atoms": 30, "contact_atoms_over_3.6_angstrom_from_the_semiconductors": 30, "structure_from_the_learned_potential": {"lattice_angstrom": [[5.035, 0.0, 0.0], [0.0, 7.121, 0.0], [-1.241, -1.76, 32.297]], "species": ["Os", "Os", "Mo", "Mo", "Mo", "Mo", "Mo", "Mo", "F", "F", "F", "F", "F", "F", "F", "F", "C", "C", "C", "C", "C", "C", "C", "C", "C", "C", "C", "C", "C", "C", "C", "C", "C", "C", "C", "C", "C", "C", "C", "C", "C", "C", "C", "C", "C", "C", "C", "C", "C", "C", "C", "C", "C", "C", "C", "C", "C", "C", "C", "C", "C", "C", "C", "C", "C", "C", "C", "C", "C", "C", "C", "C", "C", "C", "C", "C", "C", "C", "C", "C", "C", "C", "C", "C", "C", "C", "C", "C", "C", "C", "C", "C", "C", "C", "C", "C", "C", "C", "C", "C", "C", "C", "C", "C", "C", "C", "C", "C", "C", "C", "C", "C", "F", "F", "F", "F", "F", "F", "F", "F", "Mo", "Mo", "Mo", "Mo", "Mo", "Mo", "Os", "Os", "Mo", "Mo", "Mo", "Mo", "Mo", "Mo", "Os", "Os", "Mo", "Mo", "Mo", "Mo", "Mo", "Mo"], "cartesian_positions_angstrom": [[4.832, 1.577, -12.725], [2.315, 5.073, -12.718], [4.816, 4.162, -11.677], [2.299, 2.482, -11.67], [3.557, 6.889, -11.213], [1.039, 6.88, -11.212], [2.411, 4.593, -10.307], [4.903, 2.057, -10.305], [1.26, 1.413, -8.216], [3.77, 1.399, -8.216], [3.791, 4.976, -8.216], [1.243, 4.967, -8.217], [-0.009, 3.262, -8.055], [2.522, 3.255, -8.052], [0.008, 6.821, -8.052], [2.514, 6.82, -8.054], [1.255, 1.822, -6.877], [3.778, 1.823, -6.878], [3.769, 5.382, -6.873], [1.258, 5.385, -6.877], [5.03, 6.21, -6.846], [2.516, 2.646, -6.833], [2.516, 6.212, -6.846], [-0.002, 2.646, -6.831], [1.256, 0.868, -5.677], [3.775, 4.428, -5.677], [1.261, 4.433, -5.678], [3.773, 0.876, -5.68], [2.518, 3.571, -5.652], [-0.008, 0.01, -5.656], [0.0, 3.574, -5.652], [2.519, 0.008, -5.654], [1.266, 1.783, -4.41], [1.257, 5.345, -4.408], [3.778, 5.341, -4.412], [3.781, 1.783, -4.41], [5.042, 2.668, -4.397], [-0.002, 6.231, -4.405], [2.52, 6.228, -4.398], [2.524, 2.67, -4.403], [0.0, 0.0, -3.147], [3.777, 4.451, -3.147], [0.0, 3.561, -3.147], [3.777, 0.89, -3.147], [2.518, 0.0, -3.147], [1.259, 4.451, -3.147], [2.518, 3.561, -3.147], [1.259, 0.89, -3.147], [1.259, 1.78, -1.888], [0.0, 6.231, -1.888], [1.259, 5.341, -1.888], [0.0, 2.67, -1.888], [3.777, 1.78, -1.888], [2.518, 6.231, -1.888], [3.777, 5.341, -1.888], [2.518, 2.67, -1.888], [2.518, 3.561, -0.629], [1.259, 0.89, -0.629], [2.518, 0.0, -0.629], [1.259, 4.451, -0.629], [0.0, 3.561, -0.629], [3.777, 0.89, -0.629], [0.0, 0.0, -0.629], [3.777, 4.451, -0.629], [3.777, 5.341, 0.629], [2.518, 2.67, 0.629], [3.777, 1.78, 0.629], [2.518, 6.231, 0.629], [1.259, 5.341, 0.629], [0.0, 2.67, 0.629], [1.259, 1.78, 0.629], [0.0, 6.231, 0.629], [0.0, 0.0, 1.888], [3.777, 4.451, 1.888], [0.0, 3.561, 1.888], [3.777, 0.89, 1.888], [2.518, 0.0, 1.888], [1.259, 4.451, 1.888], [2.518, 3.561, 1.888], [1.259, 0.89, 1.888], [1.259, 1.78, 3.147], [0.0, 6.231, 3.147], [1.259, 5.341, 3.147], [0.0, 2.67, 3.147], [3.777, 1.78, 3.147], [2.518, 6.231, 3.147], [3.777, 5.341, 3.147], [2.518, 2.67, 3.147], [1.263, 0.89, 4.401], [2.519, 0.0, 4.408], [1.265, 4.448, 4.403], [3.774, 4.448, 4.397], [3.776, 0.888, 4.404], [5.036, 3.568, 4.401], [0.003, 0.004, 4.411], [2.52, 3.556, 4.415], [3.774, 5.353, 5.651], [3.785, 1.796, 5.655], [1.254, 5.351, 5.657], [1.262, 1.792, 5.656], [2.513, 6.212, 5.679], [5.042, 2.659, 5.671], [5.034, 6.216, 5.68], [2.523, 2.651, 5.685], [1.266, 4.427, 6.836], [3.777, 4.427, 6.834], [1.26, 0.871, 6.848], [3.783, 0.879, 6.843], [0.006, 3.605, 6.874], [2.526, 0.052, 6.873], [5.033, 0.044, 6.881], [2.519, 3.599, 6.886], [1.257, 5.047, 8.056], [3.784, 1.49, 8.051], [1.274, 1.489, 8.053], [3.783, 5.043, 8.047], [0.004, 3.188, 8.22], [2.5, 6.761, 8.224], [2.533, 3.201, 8.23], [0.014, 6.76, 8.228], [1.128, 3.859, 10.305], [3.674, 6.387, 10.303], [2.326, 1.557, 11.216], [4.838, 1.57, 11.214], [3.582, 4.281, 11.67], [1.063, 5.965, 11.679], [3.591, 6.871, 12.716], [1.077, 3.38, 12.72], [3.622, 2.486, 13.58], [1.105, 0.644, 13.58], [4.853, 5.136, 14.285], [2.334, 5.112, 14.282], [3.607, 0.668, 15.269], [1.089, 2.464, 15.27], [3.605, 3.343, 16.149], [1.088, 6.904, 16.145], [3.606, 6.022, 17.023], [1.09, 4.228, 17.028], [4.851, 1.552, 18.012], [2.334, 1.578, 18.012], [3.632, 4.204, 18.721], [1.112, 6.048, 18.721]]}, "structure_relaxed_in_r2scan": {"lattice_angstrom": [[5.035, 0.0, 0.0], [0.0, 7.121, 0.0], [-1.268, -1.926, 34.012]], "species": ["Os", "Os", "Mo", "Mo", "Mo", "Mo", "Mo", "Mo", "F", "F", "F", "F", "F", "F", "F", "F", "C", "C", "C", "C", "C", "C", "C", "C", "C", "C", "C", "C", "C", "C", "C", "C", "C", "C", "C", "C", "C", "C", "C", "C", "C", "C", "C", "C", "C", "C", "C", "C", "C", "C", "C", "C", "C", "C", "C", "C", "C", "C", "C", "C", "C", "C", "C", "C", "C", "C", "C", "C", "C", "C", "C", "C", "C", "C", "C", "C", "C", "C", "C", "C", "C", "C", "C", "C", "C", "C", "C", "C", "C", "C", "C", "C", "C", "C", "C", "C", "C", "C", "C", "C", "C", "C", "C", "C", "C", "C", "C", "C", "C", "C", "C", "C", "F", "F", "F", "F", "F", "F", "F", "F", "Mo", "Mo", "Mo", "Mo", "Mo", "Mo", "Os", "Os", "Mo", "Mo", "Mo", "Mo", "Mo", "Mo", "Os", "Os", "Mo", "Mo", "Mo", "Mo", "Mo", "Mo"], "cartesian_positions_angstrom": [[4.731, 1.735, -13.648], [2.214, 5.225, -13.65], [4.72, 4.31, -12.578], [2.202, 2.65, -12.581], [3.469, 7.099, -12.02], [0.951, 6.986, -12.019], [2.638, 4.733, -11.22], [5.164, 2.236, -11.214], [1.256, 1.306, -8.115], [3.774, 1.307, -8.115], [3.782, 4.867, -8.114], [1.256, 4.868, -8.112], [0.0, 3.156, -8.111], [2.518, 3.158, -8.103], [0.001, 6.714, -8.104], [2.52, 6.716, -8.108], [1.258, 1.808, -6.866], [3.776, 1.808, -6.866], [3.778, 5.37, -6.862], [1.261, 5.37, -6.862], [5.037, 6.206, -6.861], [2.517, 2.644, -6.858], [2.52, 6.206, -6.864], [-0.001, 2.643, -6.863], [1.258, 0.878, -5.666], [3.778, 4.439, -5.665], [1.258, 4.438, -5.664], [3.777, 0.878, -5.666], [2.518, 3.574, -5.661], [-0.0, 0.012, -5.663], [-0.0, 3.572, -5.664], [2.518, 0.012, -5.665], [1.258, 1.78, -4.406], [1.258, 5.343, -4.404], [3.778, 5.343, -4.404], [3.777, 1.781, -4.406], [5.035, 2.67, -4.405], [0.0, 6.232, -4.406], [2.518, 6.232, -4.406], [2.518, 2.669, -4.404], [0.0, 0.0, -3.147], [3.777, 4.451, -3.147], [0.0, 3.561, -3.147], [3.777, 0.89, -3.147], [2.518, 0.0, -3.147], [1.259, 4.451, -3.147], [2.518, 3.561, -3.147], [1.259, 0.89, -3.147], [1.259, 1.78, -1.888], [0.0, 6.231, -1.888], [1.259, 5.341, -1.888], [0.0, 2.67, -1.888], [3.777, 1.78, -1.888], [2.518, 6.231, -1.888], [3.777, 5.341, -1.888], [2.518, 2.67, -1.888], [2.518, 3.561, -0.629], [1.259, 0.89, -0.629], [2.518, 0.0, -0.629], [1.259, 4.451, -0.629], [0.0, 3.561, -0.629], [3.777, 0.89, -0.629], [0.0, 0.0, -0.629], [3.777, 4.451, -0.629], [3.777, 5.341, 0.629], [2.518, 2.67, 0.629], [3.777, 1.78, 0.629], [2.518, 6.231, 0.629], [1.259, 5.341, 0.629], [0.0, 2.67, 0.629], [1.259, 1.78, 0.629], [0.0, 6.231, 0.629], [0.0, 0.0, 1.888], [3.777, 4.451, 1.888], [0.0, 3.561, 1.888], [3.777, 0.89, 1.888], [2.518, 0.0, 1.888], [1.259, 4.451, 1.888], [2.518, 3.561, 1.888], [1.259, 0.89, 1.888], [1.259, 1.78, 3.147], [0.0, 6.231, 3.147], [1.259, 5.341, 3.147], [0.0, 2.67, 3.147], [3.777, 1.78, 3.147], [2.518, 6.231, 3.147], [3.777, 5.341, 3.147], [2.518, 2.67, 3.147], [1.26, 0.891, 4.404], [2.518, -0.001, 4.408], [1.259, 4.452, 4.404], [3.776, 4.452, 4.404], [3.776, 0.891, 4.404], [5.035, 3.562, 4.407], [0.0, 0.001, 4.406], [2.518, 3.561, 4.407], [3.778, 5.352, 5.661], [3.779, 1.791, 5.66], [1.258, 5.351, 5.662], [1.26, 1.792, 5.66], [2.518, 6.216, 5.671], [5.037, 2.658, 5.669], [5.036, 6.218, 5.671], [2.519, 2.656, 5.669], [1.259, 4.427, 6.857], [3.776, 4.427, 6.855], [1.261, 0.868, 6.854], [3.778, 0.867, 6.856], [0.0, 3.593, 6.872], [2.519, 0.031, 6.87], [5.038, 0.032, 6.871], [2.518, 3.592, 6.871], [1.258, 4.97, 8.091], [3.775, 1.406, 8.084], [1.262, 1.407, 8.082], [3.771, 4.97, 8.085], [0.0, 3.122, 8.138], [2.515, 6.682, 8.137], [2.522, 3.121, 8.137], [0.004, 6.676, 8.137], [1.374, 3.875, 11.104], [3.9, 6.368, 11.108], [2.21, 1.508, 11.922], [4.726, 1.609, 11.919], [3.45, 4.286, 12.474], [0.934, 5.945, 12.47], [3.459, 6.86, 13.544], [0.943, 3.372, 13.546], [3.5, 2.462, 14.344], [0.982, 0.649, 14.344], [4.705, 5.132, 15.19], [2.187, 5.099, 15.19], [3.44, 0.69, 16.112], [0.922, 2.418, 16.112], [3.432, 3.336, 16.954], [0.915, 6.895, 16.955], [3.438, 5.977, 17.795], [0.921, 4.254, 17.794], [4.704, 1.536, 18.712], [2.186, 1.573, 18.713], [3.505, 4.208, 19.565], [0.986, 6.02, 19.565]]}}], "notes_on_the_results": {"notes": ["in the cell the relaxation counts as settled only because its last two steps gained under 0.03 eV, so its energy could fall further"]}, "run_times": ["structure search with the learned potential PET-MAD (142 atoms): 1,655 s on 16 vCPUs (AMD EPYC).", "r²SCAN relaxation in our DFT code (142 atoms): 374 s on 16 vCPUs (AMD EPYC).", "r²SCAN relaxation of a contact's cell in our DFT code (142 atoms): 237 s on 16 vCPUs (AMD EPYC).", "r²SCAN single point of a contact's cell in our DFT code (142 atoms): 333 s on 16 vCPUs (Intel Xeon).", "r²SCAN single point of the bulk semiconductor in our DFT code (2 atoms): 3 s on 16 vCPUs (AMD EPYC).", "r²SCAN single points of the bulk references in our DFT code, 5 runs (1 to 8 atoms): 5 to 13 s each on 8 vCPUs (Intel Xeon)."]}